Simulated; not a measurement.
{"formula": "La2Rh3IrSb4", "space_group": "P-4m2", "property": "magnetic ordering temperature, exchange couplings and magnons", "method": {"name": "r²SCAN linear response, with a classical Monte Carlo", "program": "The DFT code and UppASD 6.0.2"}, "notes": ["The spins are turned slightly, with all the electrons free to relax, and the energy is mapped on E = −Σ J e·e over pairs of unit vectors, so a positive J favours parallel spins.", "The model leaves out anisotropy, which can hold a collinear order against a small gain.", "The Curie–Weiss temperature is much rougher than an ordering temperature, and can have the wrong sign where couplings compete.", "A coupling's neighbours are the number of such pairs that an atom of its first site has, on average.", "An element's sites are numbered as they come in the structure.", "The values leave out spin–orbit coupling.", "The remaining notes are on the crystal's structure and ground state.", "The magnetic orders were compared without spin–orbit coupling, which is strong on Rh, and can change which is lowest."], "caution": "Some of these results are doubtful; see the notes after them.", "values": {"curie_temperature_K": null, "mean_field_temperature_K": 214, "curie_weiss_temperature_K": 207, "model_keeps_the_order": false, "magnon_bandwidth_meV": null, "mean_spins_with_what_they_induce_μB": {"Rh1": 0.42, "Ir": 0.32}, "chief_couplings": [{"pair": "Rh1–Ir", "distance_Å": 3.22, "neighbours": 4, "J_meV": 11.4}, {"pair": "Rh1–Ir", "distance_Å": 7.21, "neighbours": 8, "J_meV": -0.7}, {"pair": "Rh1–Ir", "distance_Å": 9.67, "neighbours": 4, "J_meV": 1.4}, {"pair": "Rh1–Ir", "distance_Å": 12.72, "neighbours": 16, "J_meV": 0.0}, {"pair": "Rh1–Rh1", "distance_Å": 4.56, "neighbours": 4, "J_meV": -2.7}, {"pair": "Rh1–Rh1", "distance_Å": 6.45, "neighbours": 4, "J_meV": 6.3}, {"pair": "Ir–Ir", "distance_Å": 4.56, "neighbours": 4, "J_meV": -1.2}, {"pair": "Ir–Ir", "distance_Å": 6.45, "neighbours": 4, "J_meV": 3.3}]}, "structure": {"cell": {"a": 4.558, "c": 10.483}, "sites": [["La", "2g", 0, 0.5, 0.2461], ["Rh", "1a", 0, 0, 0], ["Rh", "2g", 0, 0.5, 0.6212], ["Ir", "1b", 0.5, 0.5, 0], ["Sb", "1c", 0.5, 0.5, 0.5], ["Sb", "1d", 0, 0, 0.5], ["Sb", "2g", 0, 0.5, 0.8679]], "relaxed_in": "r²SCAN", "starting_structure": "a calculated one from the Alexandria database"}, "ground_state": {"method": "r²SCAN", "program": "dft", "energy_above_hull_meV_per_atom": 16, "magnetic_order": "ferromagnetic", "kind_of_order_is_decided_in_this_method": false}, "notes_on_the_results": {"notes": ["In this calculation it is a metal.", "All of one atom's couplings add up to: Rh1 +56.9, Ir +52.6 meV. The model fades them out between 12 and 24 Å, and each sum is of the faded ones, though the chief couplings are given whole.", "Cooled in UppASD, the model ends in another collinear order, 0.23 meV per spin below this order. That gain is 0.8% of the cooled state's energy. In that state the Rh1–Ir pairs at 10.97 Å that are parallel in this order have a mean cosine of −1.00, and the Rh1–Ir pairs at 12.72 Å that are parallel in this order have a mean cosine of −1.00.", "In a classical Monte Carlo (UppASD) the cooled state orders at 130 K, against 214 K in mean field. Since that state isn't the collinear order that was calculated, only the mean-field figure, which is nearly the same for both, is given as a value. In one direction its order has next to no stiffness, since its layers or chains are hardly coupled or since couplings cancel, and a lone layer or chain of such spins never quite orders. So the Monte Carlo's figure is only an estimate: the temperature at which the order spreads across the finite sample that was simulated, or across one of its layers. Whether and where the real crystal orders would depend on its anisotropy and on quantum fluctuations, which are left out.", "The response is on a k-mesh of 432 points, with a smearing of 0.1 eV.", "A metal's distant couplings converge slowly. In our test on 142 metals of up to 16 atoms, by the force theorem, a k-mesh 1.5 times as fine, with the couplings faded out by 36 Å, changed the mean-field temperature by a median 1%. It changed those stiffnesses and magnon speeds that we would give as values by a median 3%, and one in ten by over 14%, and it reversed the order's stability against small turns in 9 of the metals.", "The remaining notes are on the crystal's structure and ground state.", "The magnetic order is undecided, since the lowest states are too close to rank with confidence. DFT often gives a metal weak moments that the real one lacks, so this one's may not be real."]}, "run_times": {"this_property": ["r²SCAN single point (10 atoms, 72 k-points, spin-polarised, light settings): 15 s on 4 vCPUs (AMD EPYC).", "r²SCAN single point with exchange couplings (10 atoms, 432 k-points, spin-polarised): 12 min on 8 vCPUs (Intel Xeon).", "UppASD, classical Heisenberg Monte Carlo temperature scan with the model's ground state (2 spins and 540 couplings per cell, supercells of some thousands of spins): 8.7 min on 2 vCPUs (AMD EPYC).", "Together these used 1.8 vCPU-hours."]}}